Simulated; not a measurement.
{"formula": "Mg5Pd6In", "space_group": "Immm", "property": "orbital make-up of the electronic states", "method": {"name": "r²SCAN, with Löwdin's projections of the states", "program": "our DFT code", "known_error": "In our tests on 61 crystals, our DFT code and VASP agreed within 0.05 eV on a centre and 1 point on a share nine times in ten, but another choice of orbitals often changes a share by 10 to 60% of itself, and typically moves a centre by 0.1 eV, or by 0.3 for an early metal's d and 0.7 for a metal's p."}, "notes": ["Our DFT code projects the states on free atoms' orbitals, made orthogonal by Löwdin's method, and our own script averages over energy, so counts and shares are approximate.", "A shell's centre is the mean energy of the middle 80% of its filled states, over all its element's atoms, and its marks are the means around their 10% and 90% points. Its count includes its share of the bonds, so a formally empty shell has one too.", "Energies are from the Fermi level, and states are counted down to −12 eV, or −17 for In 5s and In 5p. A shell may have gaps between its marks, so its centre is a mean and needn't be a level. Weight in a distant band can pull a mark far out, and the centre too.", "Densities of states are of both spins, and are converged to about 5%, except beside narrow peaks and in dips. Those at the Fermi level are averaged over about 0.1 eV, so beside a steep edge they take in its tail.", "These states are calculated without spin–orbit coupling, which would split In 5p."], "caution": "Some of these results are doubtful; see the notes after them.", "values": {"filled_shells": {"Pd 4d": {"electrons_per_atom": 9.6, "centre_eV": -3.22, "lower_mark_eV": -4.5, "upper_mark_eV": -2.1}, "In 5s": {"electrons_per_atom": 1.2, "centre_eV": -6.41, "lower_mark_eV": -8.2, "upper_mark_eV": -1.8}, "In 5p": {"electrons_per_atom": 2.7, "centre_eV": -3.25, "lower_mark_eV": -5.8, "upper_mark_eV": -0.4}}, "states_at_the_fermi_level_per_eV_per_atom": 0.37, "mean_states_per_eV_per_atom_in_ranges_from_the_fermi_level": {"−1.5 to 0 eV": 0.27, "−0.3 to 0 eV": 0.39, "0 to 0.3 eV": 0.35, "0 to 1.5 eV": 0.3}, "shares_at_the_fermi_level_percent": {"Pd 4d": 30, "In 5p": 16, "In 5s": 2, "the rest": 53}, "states_at_the_fermi_level_per_eV_per_atom_of_its_element": {"Pd 4d": 0.22, "In 5s": 0.08, "In 5p": 0.7}}, "structure": {"cell": {"a": 4.506, "b": 6.31, "c": 13.513}, "sites": [["Mg", "2a", 0, 0, 0], ["Mg", "4i", 0, 0, 0.3332], ["Mg", "4j", 0.5, 0, 0.167], ["Pd", "4h", 0, 0.2543, 0.5], ["Pd", "8l", 0, 0.2481, 0.1681], ["In", "2d", 0.5, 0, 0.5]], "relaxed_in": "r²SCAN", "starting_structure": "a calculated one from the Alexandria database"}, "ground_state": {"method": "r²SCAN", "program": "our DFT code", "energy_above_hull_meV_per_atom": 0, "magnetic_order": "none"}, "notes_on_the_results": {"notes": ["Within 1.5 eV of the Fermi level the density of states, per eV and atom and averaged over about 0.1 eV, is highest (0.44) at −0.35 eV. Within 1.5 eV of the Fermi level it is lowest (0.17) at −0.75 eV.", "The rest of the states lies in shells that aren't named, such as most elements' outer s, or in no orbital, as between the atoms. At the Fermi level it is so large that the named shells are a poor description. Most metals' empty p shells aren't projected on, so their neighbours' counts and shares take in part of that weight."]}, "run_times": {"this_property": ["Our DFT code, r²SCAN single point with density of states (12 atoms, 8×8×8 k-mesh, 15×15×15 k-mesh for the density of states): 54 s on 16 vCPUs (AMD EPYC)."]}}